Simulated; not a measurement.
{"formula": "CuInHfS4", "space_group": "Imma", "property": "point defect", "of": {"defect": "Co on Hf's site"}, "method": {"name": "HSE06 supercell at one k-point, with the atoms held where r²SCAN left them after a search in PBEsol, and corrected for its size", "program": "VASP 6.6.1, with our DFT code for the band gap and the permittivities, and pydefect 0.10.1 for the correction", "known_error": "Twelve levels of V to Ni in five semiconductors, none an oxide or halide, lay 0.2 eV too near the valence band on average and up to 0.75."}, "notes": ["Charges from +3 to −3 were calculated, in a supercell of 56 atoms whose images lie 10.4 Å apart. There, at one mean-value k-point, away from Γ, VASP relaxed 32 defect structures with PBEsol, and then, with r²SCAN, the best at each charge that the defect held. A relaxation stops, often at its first step in the second functional, once it is predicted to gain under 4 meV more in the first or 8 meV in the second, and that gain is counted. One that runs out of steps may have up to 50 meV left. The size correction (after Kumagai and Oba) uses a static permittivity of 16 to 31 by axis, from our DFT code's perturbation theory with r²SCAN. That functional gives this crystal a direct gap of only 0.54 eV, so the permittivity is a rough one, from a coarse k-mesh that avoids the points of high symmetry.", "Where Co has a partly filled d or f shell, its levels are less sure, since its structures and spins come from semilocal functionals, and a hybrid too can misplace such a shell.", "Only the nearest neighbours are listed, so longer bonds may be left out.", "A shallow level's depth isn't the hybrid's own, since the model takes its mass and permittivity from the study in r²SCAN.", "The remaining notes are on the crystal's structure and ground state.", "r²SCAN puts Cu's and Ag's filled d levels too high, so such a compound's gap is typically 0.6 to 1.1 eV too narrow, and can close."], "caution": "Some of these results are doubtful; see the notes after them.", "structure": {"cell": {"a": 7.321, "b": 7.398, "c": 10.643}, "sites": [["Cu", "4e", 0, 0.25, 0.6203], ["In", "4a", 0, 0, 0], ["Hf", "4c", 0.25, 0.25, 0.25], ["S", "8h", 0, 0.0093, 0.2546], ["S", "8i", 0.2469, 0.25, 0.0085]], "relaxed_in": "r²SCAN", "starting_structure": "a calculated one from the Alexandria database"}, "values": {"host_band_gap_eV": 1.3, "stable_charges": [0, -1, -2], "transition_levels": [{"charges": "0/-1", "above_valence_band_eV": 0.02, "below_conduction_band_eV": 1.28, "kind": "shallow acceptor"}, {"charges": "-1/-2", "above_valence_band_eV": 0.46, "below_conduction_band_eV": 0.84}]}, "ground_state": {"method": "r²SCAN", "program": "our DFT code", "energy_above_hull_meV_per_atom": 26, "magnetic_order": "none"}, "notes_on_the_results": {"notes": ["VASP then ran HSE06 on three of the defect's structures and on the perfect cell, with the atoms held. Those are the states that were stable in r²SCAN or might become so, with any other spin that lay lowest in PBEsol but that neither of the two could hold, and the hybrid hasn't tested any other charge. The valence-band top is the perfect cell's highest level, moved by r²SCAN's step from its k-point to the true top, and the gap of 1.3 eV is HSE06's by our DFT code. These values leave out spin–orbit coupling, which hardly changes the ground state's gap.", "As the Fermi level rises through the gap, the defect's charge goes from 0 to −1, then −2. (0/−1) is shallow: no deeper state of its hole was found, and a hydrogen-like model with a calculated band mass of 0.61 free-electron masses binds it by roughly 0.018 eV. (−1/−2) lies 0.46 eV above the valence-band top and 0.84 eV below the conduction-band bottom. No positive state was found to be stable in the gap.", "Counting from the valence-band top, the study from r²SCAN's energies, in the same gap, has (0/−1) shallow, about 0.018 eV from the valence-band top by a hydrogen-like model; (−1/−2) at 1.18 eV.", "At a charge of −1, it has 6 S at 2.35 to 2.38 Å, where Hf had 6 S at 2.56 Å. At a charge of −2, with three unpaired electrons and 91% of the atoms' spin on one Co, it has 6 S at 2.47 to 2.55 Å, where Hf had 6 S at 2.56 Å.", "In HSE06 some of the charge is in a band at a charge of 0, so that state is left out.", "These further numbers aren't settled. A state at a charge of 0 isn't counted, since some of the charge is in a band. If it is counted, then by HSE06's own states, at 0, −1 and −2, (0/−1) lies 0.07 eV above the valence-band top. The energy of so spread a hole depends on the cell. At its one k-point, the perfect crystal's highest filled level lies 0.15 eV below the valence-band top, and the hole gains up to 0.11 eV by exchange with itself."]}, "run_times": {"this_property": ["Our DFT code, r²SCAN single point (14 atoms, 45 k-points): 16 s on 4 vCPUs (Intel Xeon).", "Our DFT code, HSE06 single point (14 atoms, 4×4×4 k-mesh): 1.7 min on 16 vCPUs (Intel Xeon).", "Our DFT code, r²SCAN single point with band energies (14 atoms, 4×4×4 k-mesh, bands at 4 k-points): 14 s on 4 vCPUs (Intel Xeon).", "Our DFT code, r²SCAN DFPT permittivity and Born charges with their ground state (14 atoms, 3×3×3 k-mesh): 4.8 min on 16 vCPUs (Intel Xeon).", "Our DFT code, r²SCAN DFPT Γ-point phonons with their ground state (14 atoms, 3×3×3 k-mesh): 13 min on 16 vCPUs (Intel Xeon).", "pydefect, finite-size charge corrections, 39 runs: 1 to 4 s each on 4 vCPUs, summing to 87 s.", "Its runs, timed or not, include those on the perfect crystal, and the semilocal search for the defect's structures."]}}